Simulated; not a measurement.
{"formula": "VRhAs", "space_group": "Pnma", "property": "surface energy and band edges", "of": {"face": "(0 0 1)", "termination": "V, with As at 0.41 Å beneath it as cut"}, "method": {"name": "r²SCAN on a slab, with HSE06 for the band edges that are marked so", "program": "dft", "known_error": "Magnets with a gap are untested, and on ten faces of other crystals ionisation energies were on average 0.8 eV too low in r²SCAN and 0.4 eV off in HSE06, and up to 1.7 and 1.1 too low."}, "notes": ["The slab was started in the crystal's magnetic order, and no other was tried at the face.", "The band edges given are the crystal's own.", "The surface stress is rough: in our test on one face of a metal, it went from 0.8 to 1.9 N/m with the mesh and the thickness.", "The moments are sizes, for each element's outermost atoms, however deep those lie. Each is within a sphere whose radius is about 0.4 of its atom's shortest bond, so a change in that bond at the face changes the value by that alone.", "The slab's atoms weren't shaken in DFT, so any distortion that orders the orbitals at the face may have been missed. In our tests with a U on six faces whose ions have a choice of orbitals, shaking lowered two surface energies, by 12 and 23%.", "The slab is bare and stoichiometric. A learned potential (PET-OMat) chose its cut and starting positions, from which r²SCAN relaxed it, with its middle held. A reconstruction may have been missed.", "The remaining notes are on the crystal's structure and ground state.", "r²SCAN can choose the wrong magnetic order, or give one to a crystal that really has none."], "caution": "Some of these results are doubtful; see the notes after them.", "structure": {"cell": {"a": 6.254, "b": 3.879, "c": 7.267}, "sites": [["V", "4c", 0.0299, 0.25, 0.1787], ["Rh", "4c", 0.1461, 0.25, 0.5633], ["As", "4c", 0.2538, 0.25, 0.8781]], "relaxed_in": "r²SCAN", "starting_structure": "a calculated one from the Materials Project", "slab": {"atoms": 72, "thickness_A": 21.8, "surface_cell": {"a": 7.36, "b": 7.36, "gamma": 63.6}}}, "values": {"surface_energy_J_per_m2": 1.8, "ionisation_energy_eV": 4.1, "electron_affinity_eV": 3.98, "ionisation_energy_hse06_eV": 3.89, "electron_affinity_hse06_eV": 3.64, "work_function_eV": 4.14, "gap_at_face_eV": 0.0, "tensile_surface_stress_averaged_over_directions_N_per_m": 0.9, "outer_atoms_move_out_from_slab_middle_A": {"V": -0.29}, "moment_within_spheres_of_topmost_atoms_μB": {"V": 2.16}, "their_moment_within_spheres_in_the_crystal_μB": {"V": 1.98}}, "ground_state": {"method": "r²SCAN", "program": "dft", "energy_above_hull_meV_per_atom": 0, "magnetic_order": "antiferromagnetic"}, "notes_on_the_results": {"notes": ["The slab has no gap. That may be because its faces have states of their own, but also because its d or f electrons have filled other orbitals than in the crystal, so all its values are doubtful.", "HSE06 was run on a mesh that is coarse for a slab with no gap, so its band edges are less sure.", "The cut breaks 16.5 V–As (2.77 Å) and 8.2 Rh–As (2.39 Å) bonds per nm², besides 24.7 V–Rh (2.89 to 2.91 Å) and 8.2 V–V (3.29 Å) contacts, for the two new faces together.", "The remaining notes are on the crystal's structure and ground state.", "Calculated moments can open a gap as narrow as this crystal's in one that is really a metal, as r²SCAN's do in TaSe₂, though a real gap may also be wider."]}, "run_times": {"this_property": ["The learned potential PET-OMat, first guess at the structure, which DFT may not use (12 atoms): 12 s on 4 vCPUs (AMD EPYC).", "The learned potential PET-OMat, screening and relaxations of candidate slabs, 3 runs (at most 96 atoms): from 62 s (1 face) to 6.1 min (13 faces) on 16 vCPUs, summing to 8.6 min.", "r²SCAN relaxation in a fixed cell, 7 runs (spin-polarised, cell with vacuum): from 84 s (24 atoms, 24 k-points, 6 steps) to 8.1 min (96 atoms, 20 k-points, 4 steps) on 16 vCPUs, summing to 27 min.", "r²SCAN relaxation in a fixed cell, 2 runs (48 atoms, spin-polarised, cell with vacuum): 8 s (9 k-points, 9 steps) and 8 s (25 k-points, 5 steps) on one H100 GPU.", "r²SCAN single point, 2 runs (spin-polarised): 7 s (12 atoms, 1,296 k-points) and 12 s (60 atoms, 48 k-points, cell with vacuum) on one H100 GPU.", "r²SCAN single point, 10 runs (spin-polarised): from 28 s (24 atoms, 18 k-points, cell with vacuum) to 11 min (96 atoms, 48 k-points, cell with vacuum) on 16 vCPUs, summing to 36 min.", "HSE06 single point with band energies (12 atoms, 54 k-points, bands at 4 k-points, spin-polarised): 89 s on 16 vCPUs (Intel Xeon).", "HSE06 single point (12 atoms, 54 k-points, spin-polarised): 1.8 min on 16 vCPUs (AMD EPYC).", "HSE06 single point with band energies, 2 runs (12 atoms, 54 k-points, spin-polarised): 81 s (bands at 8 k-points) and 95 s (bands at 7 k-points) on 16 vCPUs (AMD EPYC).", "r²SCAN single point with band energies, 2 runs (12 atoms, bands at 1 k-point, spin-polarised): 20 s (54 k-points) and 29 s (108 k-points) on 4 vCPUs (Intel Xeon).", "HSE06 single point, 3 runs (spin-polarised, cell with vacuum): from 8.4 min (24 atoms, 18 k-points) to 32 min (60 atoms, 9 k-points) on 16 vCPUs (Intel Xeon), summing to 52 min.", "Together these used 35 vCPU-hours and 34 s of an H100.", "These runs were for 3 cuts of its faces together."]}}